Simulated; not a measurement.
{"formula": "K3GdAs2S8", "space_group": "C2/c", "property": "electric field gradients and quadrupole couplings", "method": {"name": "r²SCAN+rVV10", "program": "dft", "known_error": "In our tests on 74 crystals, none a known magnet or with a U, 83 quadrupole couplings lay typically 10% from the measured ones, but small ones can be far off, and in four salts with nearly degenerate d orbitals Fe's Mössbauer splittings were mostly 1.6 to 3 times too large."}, "notes": ["The gradients are for atoms at rest. Vzz is the tensor's principal value of largest size. A coupling is the size of eQVzz/h, for the isotope's tabulated quadrupole moment Q (Stone, IAEA, INDC(NDS)-0833, 2021). A site's number counts its element's sites in the structure's order.", "Spin–orbit coupling is left out, which can move the gradients at and beside Gd. In our tests it moved some heavy elements' by next to nothing, and Bi's in Bi₂Se₃ by over half.", "The gradient at Gd is less sure than the known error says: in our tests on three metals, Gd's was 0.4 to 1.6 times the measured one.", "The gradients are those of the magnetic state, whose order, uneven filling of the orbitals or slight distortion can give a site a gradient or an asymmetry that the structure's symmetry forbids. Where it makes a site's atoms differ, the largest is given. An NQR line leaves out the hyperfine field of that order, which would split it.", "The remaining notes are on the crystal's structure and ground state.", "The gap in r²SCAN+rVV10 is typically 20 to 30% too narrow, by our tests.", "r²SCAN+rVV10 can choose the wrong magnetic order, or give one to a crystal that really has none."], "caution": "The crystal's structure or ground state is in some doubt; see the notes after the results.", "structure": {"cell": {"a": 10.342, "b": 18.553, "c": 8.749, "beta": 116.55}, "sites": [["K", "4a", 0, 0, 0], ["K", "4e", 0, 0.2359, 0.25], ["K", "4e", 0, 0.4947, 0.25], ["Gd", "4e", 0, 0.7435, 0.25], ["As", "8f", 0.2192, 0.3782, 0.1032], ["S", "8f", 0.0122, 0.3568, 0.5186], ["S", "8f", 0.1817, 0.1758, 0.65], ["S", "8f", 0.2002, 0.172, 0.0627], ["S", "8f", 0.246, 0.0084, 0.8728]], "relaxed_in": "r²SCAN+rVV10", "starting_structure": "a measured one from the Crystallography Open Database"}, "values": {"sites": {"K1": {"Vzz_1e21_V_per_m2": 2.69, "asymmetry": 0.48, "isotope": "39K", "quadrupole_coupling_size_MHz": 3.92, "highest_NQR_line_MHz": 2.03}, "K2": {"Vzz_1e21_V_per_m2": -0.54, "asymmetry": 0.12, "isotope": "39K", "quadrupole_coupling_size_MHz": 0.784, "highest_NQR_line_MHz": 0.393}, "K3": {"Vzz_1e21_V_per_m2": 1.92, "asymmetry": 0.38, "isotope": "39K", "quadrupole_coupling_size_MHz": 2.8, "highest_NQR_line_MHz": 1.43}, "Gd": {"Vzz_1e21_V_per_m2": -10.8, "asymmetry": 0.37, "isotope": "155Gd", "quadrupole_coupling_size_MHz": 331, "highest_NQR_line_MHz": 169}, "As": {"Vzz_1e21_V_per_m2": -4.09, "asymmetry": 0.12, "Vzz_axis": "towards a neighbouring S", "isotope": "75As", "quadrupole_coupling_size_MHz": 30.8, "highest_NQR_line_MHz": 15.4}, "S1": {"Vzz_1e21_V_per_m2": 20.2, "asymmetry": 0.1, "isotope": "33S", "quadrupole_coupling_size_MHz": 33.9, "highest_NQR_line_MHz": 17.0}, "S2": {"Vzz_1e21_V_per_m2": 20.1, "asymmetry": 0.18, "isotope": "33S", "quadrupole_coupling_size_MHz": 33.7, "highest_NQR_line_MHz": 16.9}, "S3": {"Vzz_1e21_V_per_m2": 19.5, "asymmetry": 0.23, "isotope": "33S", "quadrupole_coupling_size_MHz": 32.7, "highest_NQR_line_MHz": 16.5}, "S4": {"Vzz_1e21_V_per_m2": 23.1, "asymmetry": 0.05, "isotope": "33S", "quadrupole_coupling_size_MHz": 38.8, "highest_NQR_line_MHz": 19.4}}}, "ground_state": {"method": "r²SCAN+rVV10", "program": "dft", "energy_above_hull_meV_per_atom": 0, "magnetic_order": "ferromagnetic", "kind_of_order_is_decided_in_this_method": false}, "notes_on_the_results": {"notes": ["Among the atoms of As, Vzz lies along 2 different directions.", "By Löwdin's projections, As's p orbital along the axis of Vzz holds 0.92 electrons, and the two across it 0.91 each on average. These counts move charge from anions to cations, so they compare only between sites with like neighbours, and to about 0.03 electron. In our tests an imbalance of under 0.2 electron followed the gradient poorly.", "The remaining notes are on the crystal's structure and ground state.", "The magnetic order is undecided, since the lowest states are too close to rank with confidence."]}, "run_times": {"this_property": ["r²SCAN+rVV10 single point with electric field gradients (28 atoms, 48 k-points, spin-polarised): 2.0 min on 16 vCPUs (AMD EPYC).", "r²SCAN+rVV10 single point (28 atoms, 48 k-points, spin-polarised): 2.3 min on 16 vCPUs (AMD EPYC).", "Together these used 69 vCPU-minutes."]}}